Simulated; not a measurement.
{"formula": "HfCoPdZn", "space_group": "F-43m", "property": "optical response and colour of a metal", "method": {"name": "r²SCAN", "program": "dft", "known_error": "In our tests on 21 metals, its reflectance near 633 nm missed the measured one by 4 percentage points in the median, but by 19 to 28 in copper, TiN and AuAl₂, and in an earlier test by 38 in VN."}, "notes": ["The spectrum is that of independent particles, without local fields or spin–orbit coupling. The free electrons' damping isn't calculated, but taken as 0.1 eV. The transitions between bands are smeared by 0.1 eV, and their lifetimes, which would smooth peaks and dips, are left out.", "A reflectance is a flat surface's at normal incidence, and the colour is that of its mirror reflection in daylight. They and ε are means over polarisations. The film is free-standing and has that mean ε, and the sunlight is AM1.5G. The sphere is far smaller than the wavelength, and a value for a range is a mean over photon energy. The dip is the lowest clear local minimum from 390 to 750 nm, and its place is only rough.", "These are the figures of the magnetic order that is given, and can change much with that order. The plasma energy and colour can be far off if the moments are false. Its magnetic order, with its orbitals, has less symmetry than the structure, and so adds to any difference between polarisations. Domains, or warmth, would average that part out.", "The lowest plasmon is taken as the first energy at which ε₁ rises through zero with an ε₂ under 2, or under 5 if that zero is sharp. The strongest peak of energy loss can lie far higher. Over 8 eV ε₁ often grazes zero, so the plasmon can be many eV wide, and another zero could have counted. Its energy hasn't been tested against measurement.", "The remaining notes are on the crystal's structure and ground state.", "r²SCAN puts the magnetic metals Cr, Fe and Co too low in energy beside many of their compounds, so one that has been made can seem unstable, most of all where that element is among its competing phases.", "r²SCAN can give a metal moments that are too large, or that the real one lacks, and can choose the wrong order."], "caution": "The crystal's structure or ground state is in some doubt; see the notes after the results.", "values": {"unscreened_plasma_energy_of_free_electrons_eV": 3.93, "lowest_plasmon_eV": 14.28, "interband_onset_eV": null, "reflectance_percent": {"450 nm": 41, "550 nm": 52, "633 nm": 50, "650 nm": 51}, "permittivity_at_633_nm": {"ε1": 0.87, "ε2": 17}, "dip_in_reflectance": {"wavelength_nm": 400, "reflectance_percent": 37}, "interband_ε2": {"0.5 eV": 47, "0.75 eV": 37, "1 eV": 30, "1.25 eV": 29, "1.5 eV": 24, "2 eV": 17, "3 eV": 9.7, "5 eV": 10}, "colour_CIELAB": {"L*": 77, "a*": -6, "b*": 9, "C*": 11}, "sunlight_absorbed_by_an_opaque_piece_percent": 45, "daylight_through_a_10_nm_film_percent": 26, "width_of_hyperbolic_range_eV": null, "absorption_of_a_small_sphere_in_water_um2_per_um3": {"400 to 700 nm": 18, "700 to 1350 nm": 5.7}, "mean_interband_ε2_from_800_to_2500_nm": 32}, "structure": {"cell": {"a": 6.209}, "sites": [["Hf", "4a", 0, 0, 0], ["Co", "4c", 0.25, 0.25, 0.25], ["Pd", "4d", 0.75, 0.75, 0.75], ["Zn", "4b", 0.5, 0.5, 0.5]], "relaxed_in": "r²SCAN", "starting_structure": "a calculated one from the Alexandria database"}, "ground_state": {"method": "r²SCAN", "program": "dft", "energy_above_hull_meV_per_atom": 47, "magnetic_order": "antiferromagnetic"}, "notes_on_the_results": {"notes": ["The free electrons' plasma energy is 3.93 eV (4.0 along b, 4.0 along c and 3.8 along a). The mean ε₁ first rises through zero at 1.14 eV, but with an ε₂ of 30 that is too damped to count as a plasmon. The lowest zero that is sharp, or has little loss, is the plasmon at 14.28 eV.", "Up to 8 eV, the mean ε₂ of the transitions between bands has a local peak of 13 at 4.2 eV. It is already over 1 at 0.3 eV, the lowest energy that is looked at, so no onset is given. A clear window, in which it stays under 1 just above the plasmon, is looked for only where the plasmon lies under 5 eV.", "At 633 nm, by axis, ε is −0.52 + 16i along c, −0.52 + 16i along b and 3.6 + 18i along a. Depending on the polarisation, the reflectance runs from 49 to 51%, a contrast of 2 points.", "The absorption of a small sphere of it in water has no strong, clear peak between 0.5 and 5 eV, but rises to 49 μm² per μm³ by 5 eV. The sphere's plasmon needs ε₁ near −3.5 and a small ε₂.", "From 0.89 eV to 1.33 eV, ε₁ is negative for one polarisation and positive for another, and that is the widest of several such stretches. But to count as hyperbolic it has to be larger in size than ε₂ in both, and no such range is 0.05 eV wide. Within that stretch it comes nearest at 1.01 eV, where ε is −6.9 + 32i along c and 6.0 + 28i along a.", "The order of its spins splits polarisations that the structure makes alike, so its contrast between polarisations and any hyperbolic range may owe something to that order, and aren't given as values.", "The remaining notes are on the crystal's structure and ground state.", "The crystal's relaxation moved far from the starting structure.", "The crystal's relaxation began in space group I-4m2 with 4 atoms in the primitive cell, and ended within 0.03 Å of the higher symmetry of space group F-43m."]}, "run_times": {"this_property": ["r²SCAN single point with independent-particle optics (8 atoms, 720 k-points, 180-point k-mesh for the optics, 143 bands, k·p interpolation between the k-points, spin-polarised): 2.6 min on 4 vCPUs (AMD EPYC)."]}}